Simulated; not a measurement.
{"formula": "MnVS4", "space_group": "C2/m", "property": "band gap", "method": {"name": "HSE06, without phonons or spin–orbit coupling", "program": "dft", "known_error": "In our tests HSE06 and r²SCAN disagreed on which magnets are half-metals, as on Co₂MnSi and Co₂FeSi, and we have no test of one spin's gap against measurement."}, "notes": ["HSE06 exaggerates a metal's splitting of the spins, and can make a half-metal of one that really has no such gap, or no moments.", "The calculation keeps the crystal's symmetry, so it could miss a gap that needs orbitals or charges to order, or atoms to pair.", "The remaining notes are on the crystal's structure and ground state.", "Without a U, r²SCAN+rVV10 can turn an insulating sulfide or selenide with moments into a metal, as r²SCAN did GaV₄S₈ in our tests, though most such metals had no gap in HSE06 either.", "r²SCAN+rVV10 can give a metal moments that are too large, or that the real one lacks, and can choose the wrong order."], "values": {"band_gap_eV": 0.0, "gap_of_one_spin_eV": 1.24}, "structure": {"cell": {"a": 12.577, "b": 3.299, "c": 5.85, "beta": 117.91}, "sites": [["Mn", "2a", 0, 0, 0], ["V", "2d", 0, 0.5, 0.5], ["S", "4i", 0.122, 0, 0.4517], ["S", "4i", 0.3788, 0, 0.0427]], "relaxed_in": "r²SCAN+rVV10", "starting_structure": "a calculated one from the Alexandria database"}, "ground_state": {"method": "r²SCAN+rVV10", "program": "dft", "energy_above_hull_meV_per_atom": 29, "band_gap_eV": 0.0, "magnetic_order": "ferromagnetic"}, "notes_on_the_results": {"notes": ["It is a half-metal in HSE06: the minority spin has a gap of 1.24 eV, with the Fermi level about 0.2 eV above the gap's lower edge.", "In r²SCAN+rVV10 it isn't a half-metal."]}, "run_times": {"this_property": ["HSE06 single point with band energies, 2 runs (6 atoms, 135 k-points, bands at 10 k-points, spin-polarised): 31 to 42 s each on 16 vCPUs (AMD EPYC).", "PBEsol+U single point, 8 runs (6 atoms, 36 k-points, spin-polarised): 6 to 14 s each on 4 vCPUs (AMD EPYC), summing to 66 s.", "PBEsol+U search for the lowest filling of the orbitals (6 atoms, 36 k-points, spin-polarised, light settings): 39 s on 4 vCPUs (AMD EPYC).", "Together these used 26 vCPU-minutes."]}}